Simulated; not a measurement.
{"formula": "CaMoO3", "space_group": "C2/c", "property": "surface energy and band edges", "of": {"face": "(1 1 -3)", "termination": "2 O, with O at 0.77 Å beneath it as cut"}, "method": {"name": "r²SCAN+U (U = 2.7 eV on Mo) on a slab", "program": "dft"}, "notes": ["In the slab, the orbitals that have a U started from the crystal's own filling. The free atoms were slightly shaken. The outer ions' other fillings weren't searched, and one may lie lower.", "The slab is bare and stoichiometric. A learned potential (PET-OMat) chose its cut and starting positions, from which r²SCAN+U relaxed it.", "The remaining notes are on the crystal's structure and ground state.", "The gap in r²SCAN+U may be too narrow, but a U on Mo or W can also open a gap in a crystal that is really a metal.", "r²SCAN+U can choose the wrong magnetic order, or give one to a crystal that really has none."], "caution": "Some of these results are doubtful; see the notes after them.", "values": {"surface_energy_J_per_m2": null, "ionisation_energy_eV": null, "electron_affinity_eV": null}, "structure": {"cell": {"a": 9.697, "b": 5.569, "c": 9.579, "beta": 109.68}, "sites": [["Ca", "8f", 0.1344, 0.2243, 0.6333], ["Mo", "4c", 0.25, 0.25, 0], ["Mo", "4e", 0, 0.2577, 0.25], ["O", "8f", 0.076, 0.2369, 0.0687], ["O", "8f", 0.1538, 0.4792, 0.8507], ["O", "8f", 0.1641, 0.0117, 0.3524]], "relaxed_in": "r²SCAN+U (U = 2.7 eV on Mo)", "starting_structure": "a calculated one from the Alexandria database", "slab": {"atoms": 80, "thickness_A": 11.1, "surface_cell": {"a": 5.59, "b": 15.72, "gamma": 90.3}}}, "ground_state": {"method": "r²SCAN+U", "program": "dft", "energy_above_hull_meV_per_atom": 31, "magnetic_order": "antiferromagnetic"}, "notes_on_the_results": {"notes": ["Those differ slightly, which adds to the error of any difference between the runs, and can by itself fail a check.", "The slab, or the cell that it's set against, may not have kept the crystal's state of spins and orbitals. More than 3.5 Å below the face, neighbouring atoms move 0.7 Å against each other as the slab relaxes, so it may no longer be a piece of this crystal. So its figures are unreliable, and none is given as a value.", "The cut breaks 9.1 Mo–O (1.91 to 2.11 Å) and 6.8 Ca–O (2.40 to 2.64 Å) bonds per nm², besides 6.8 Ca–O (3.03 to 3.05 Å) contacts, for the two new faces together.", "The remaining notes are on the crystal's structure and ground state.", "Started from a learned potential's guess instead, DFT relaxes the crystal into another form, with space group C2/c and 12.14 Å³ per atom, which is 4 meV per atom lower.", "The crystal lies 31 meV per atom above another structure of this formula, one from the Materials Project in space group P2_1/c.", "In its magnetic order, a distortion shifts atoms by up to 0.02 Å, which is averaged out in the structure that is given."], "on_the_method": {"known_error": "None applies, since it gives no value."}}, "run_times": {"this_property": ["The learned potential PET-OMat, first guess at the structure, which DFT may not use (40 atoms): 11 s on 4 vCPUs (AMD EPYC).", "The learned potential PET-OMat, screening and relaxations of candidate slabs, 5 runs: from 8 s (at most 96 atoms) to 17 min (at most 200 atoms, 10 faces) on 16 vCPUs, summing to 35 min.", "r²SCAN+U relaxation in a fixed cell, 6 runs (spin-polarised): from 71 s (40 atoms, 36 k-points, 7 steps) to 23 min (80 atoms, 6 k-points, cell with vacuum, 24 steps) on 16 vCPUs, summing to 41 min.", "r²SCAN+U single point, 9 runs (spin-polarised): from 20 s (40 atoms, 40 k-points) to 4.6 min (120 atoms, 9 k-points, cell with vacuum) on 16 vCPUs, summing to 13 min.", "r²SCAN+U single point (120 atoms, 60 k-points, spin-polarised, cell with vacuum): 35 min on 32 vCPUs (Intel Xeon).", "r²SCAN+U single point (120 atoms, 12 k-points, spin-polarised, cell with vacuum): 67 min on 32 vCPUs (Intel Xeon).", "r²SCAN+U single point with band energies (40 atoms, 18 k-points, bands at 1 k-point, spin-polarised): 19 s on 16 vCPUs (AMD EPYC).", "HSE06 single point with band energies, 2 runs (40 atoms, 18 k-points, bands at 6 k-points, spin-polarised): 2.2 min each on 32 vCPUs (Intel Xeon).", "PBEsol+U single point, 2 runs (40 atoms, 8 k-points, spin-polarised): 17 to 25 s each on 4 vCPUs (AMD EPYC).", "PBEsol+U search for the lowest filling of the orbitals (40 atoms, 8 k-points, spin-polarised, light settings): 3.7 min on 4 vCPUs (AMD EPYC).", "Together these used 81 vCPU-hours.", "These runs were for 4 cuts of its faces together."]}}